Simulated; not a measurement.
{"formula": "TaNb3In", "space_group": "C2/m", "property": "relaxed structure and formation energy", "method": {"name": "r²SCAN", "program": "dft", "known_error": "On alloys and other crystals with few anions or none in our tests, it missed measured formation enthalpies by 0.05 eV per atom and volumes by 1.5% on average. Its competing phases and elements may have used any of our builds. Put on one zero, their energies agreed within 0.13 meV per atom in nine of ten, but about one magnetic run in fifty ended in another state."}, "notes": ["A learned potential took the relaxation's first steps, and DFT finished it. No distortion of lower symmetry was looked for, except any that an order of spins or orbitals brings, so the crystal may be unstable against one.", "The values with spin–orbit coupling rest on a further run, with no atom moved. All the others leave it out.", "The hull is built from a list of measured and predicted phases of these elements, in the same method. Most of those were relaxed by a learned potential and then loosely by DFT, which in a few left the potential's cell as it was.", "In our tests the cohesive energies of 22 transition metals missed by 0.4 eV per atom on average, and a compound carries its elements' errors in proportion.", "The states at the Fermi level are averaged over about 0.1 eV.", "A label such as Nb1 counts that element's sites, in the structure's order.", "The formation energy is relative to bcc Ta, bcc Nb and tetragonal In.", "Our list of phases has no other structure of this formula, so none was compared."], "structure": {"cell": {"a": 14.371, "b": 4.761, "c": 5.753, "beta": 107.82}, "sites": [["Ta", "4i", 0.2091, 0, 0.3083], ["Nb", "4i", 0.2072, 0, 0.8042], ["Nb", "4i", 0.3946, 0, 0.1106], ["Nb", "4i", 0.3976, 0, 0.6143], ["In", "2a", 0, 0, 0], ["In", "2c", 0, 0, 0.5]], "relaxed_in": "r²SCAN", "before_relaxation": {"source": "a calculated one from the Alexandria database", "space_group": "C2/m", "cell": {"a": 14.464, "b": 4.753, "c": 5.799, "beta": 107.87}, "sites": [["Ta", "4i", 0.2086, 0, 0.307], ["Nb", "4i", 0.207, 0, 0.8031], ["Nb", "4i", 0.3943, 0, 0.1112], ["Nb", "4i", 0.3968, 0, 0.6144], ["In", "2a", 0, 0, 0], ["In", "2c", 0, 0, 0.5]]}}, "values": {"formation_energy_eV_per_atom": -0.013, "energy_above_hull_meV_per_atom": 57, "cohesive_energy_eV_per_atom": 5.94, "band_gap_eV": 0.0, "states_at_fermi_level_per_eV_per_atom": 0.99, "unenhanced_sommerfeld_coefficient_mJ_per_K2_per_mol_of_atoms": 2.33, "density_g_per_cm3": 10.18, "volume_Å3_per_atom": 18.73, "magnetic_order": "none", "formation_energy_with_spin_orbit_eV_per_atom": -0.016, "band_gap_with_spin_orbit_eV": 0.0, "states_at_fermi_level_with_spin_orbit_per_eV_per_atom": 1.0, "dimensions_of_bonding": 3, "is_polar": false, "nearest_neighbours_Å": {"Nb–Nb": 2.73, "Ta–Nb": 2.74, "In–In": 2.88}, "neighbours": {"Ta": "10 Nb at 2.74 to 3.39 Å, 1 In at 2.99 Å and 2 Ta at 3.21 Å", "Nb1": "8 Nb at 2.73 to 3.39 Å, 4 Ta (2 at 2.83, 1 at 2.86 and 1 at 2.89 Å) and 1 In at 2.96 Å", "Nb2": "6 Nb at 2.73 to 2.92 Å, 4 In (2 at 2.99 and 2 at 3.30 Å) and 3 Ta (1 at 3.20 and 2 at 3.39 Å)", "Nb3": "3 Ta (1 at 2.74 and 2 at 2.94 Å), 7 Nb at 2.87 to 3.57 Å and 4 In (2 at 2.98 and 2 at 3.28 Å)", "In1": "2 In at 2.88 Å, 2 Ta at 2.99 Å and 8 Nb (4 at 2.99 and 4 at 3.28 Å)", "In2": "2 In at 2.88 Å and 10 Nb (2 at 2.96, 4 at 2.98 and 4 at 3.30 Å)"}, "lowest_mixture_of_other_formulas": [{"formula": "Nb3In", "space_group": "P4/mmm", "share_of_atoms": 0.8, "formation_energy_eV_per_atom": -0.085, "structure_is_from": "Alexandria"}, {"formula": "Ta", "space_group": "P-42_1m", "share_of_atoms": 0.2, "formation_energy_eV_per_atom": -0.01, "lies_below_the_elements_reference": true, "structure_is_from": "the Materials Project"}], "energy_above_that_mixture_meV_per_atom": 57}, "notes_on_the_results": {"notes": ["No lower state came from starting with parallel or opposed spins."]}, "run_times": {"relaxation_and_ground_state": ["The learned potential PET-MAD, first guess at the structure, which DFT may not use (10 atoms): 12 s on 4 vCPUs (AMD EPYC).", "r²SCAN single point, 2 runs (10 atoms): 12 s (200 k-points, light settings) and 21 s (48 k-points, spin-polarised) on 4 vCPUs (AMD EPYC).", "r²SCAN single point, 18 runs (10 atoms): from 8 s to 19 s (both of those: 200 k-points, spin-polarised, light settings) on 16 vCPUs (AMD EPYC), summing to 3.6 min.", "r²SCAN relaxation (10 atoms, 200 k-points, 7 steps): 16 s on 16 vCPUs (AMD EPYC).", "r²SCAN single point with band energies (10 atoms, 243 k-points, bands at 324 k-points): 16 s on 16 vCPUs (AMD EPYC).", "r²SCAN single point with density of states (10 atoms, 100 k-points, 800-point k-mesh for the density of states): 12 s on 16 vCPUs (AMD EPYC).", "r²SCAN+SOC single point with density of states (10 atoms, 100 k-points, 800-point k-mesh for the density of states): 39 s on 16 vCPUs (AMD EPYC).", "Together these used 83 vCPU-minutes."]}}